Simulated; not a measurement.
{"formula": "Ta3Fe3N", "space_group": "Fd-3m", "property": "relaxed structure and formation energy", "method": {"name": "r²SCAN", "program": "dft", "known_error": "On magnetic metals in our tests, it missed measured formation enthalpies by 0.08 eV per atom and volumes by 2% on average. Its competing phases and elements may have used any of our builds. Put on one zero, their energies agreed within 0.13 meV per atom in nine of ten, but about one magnetic run in fifty ended in another state."}, "notes": ["A learned potential took the relaxation's first steps, and DFT finished it. No distortion of lower symmetry was looked for, except any that an order of spins or orbitals brings, so the crystal may be unstable against one.", "The values with spin–orbit coupling rest on a further run, with no atom moved and the spins started along c. All the others leave it out.", "The hull is built from a list of measured and predicted phases of these elements, in the same method. Most of those were relaxed by a learned potential and then loosely by DFT, which in a few left the potential's cell as it was.", "In our tests the cohesive energies of 22 transition metals missed by 0.4 eV per atom on average, and a compound carries its elements' errors in proportion.", "The states at the Fermi level are averaged over about 0.1 eV.", "A label such as Fe1 counts that element's sites, in the structure's order.", "The formation energy is relative to bcc Ta, ferromagnetic bcc Fe and N₂ molecules.", "Our list of phases has no other structure of this formula, so none was compared.", "r²SCAN can give a metal moments that are too large, or that the real one lacks, and can choose the wrong order."], "structure": {"origin_choice": 2, "cell": {"a": 11.388}, "sites": [["Ta", "48f", 0.4341, 0.125, 0.125], ["Fe", "16c", 0, 0, 0], ["Fe", "32e", 0.2058, 0.2058, 0.2058], ["N", "16d", 0.5, 0.5, 0.5]], "relaxed_in": "r²SCAN", "before_relaxation": {"source": "a calculated one from the Alexandria database", "space_group": "Fd-3m", "origin_choice": 2, "cell": {"a": 11.252}, "sites": [["Ta", "48f", 0.4266, 0.125, 0.125], ["Fe", "16c", 0, 0, 0], ["Fe", "32e", 0.2011, 0.2011, 0.2011], ["N", "16d", 0.5, 0.5, 0.5]]}}, "values": {"formation_energy_eV_per_atom": -0.505, "energy_above_hull_meV_per_atom": 0, "cohesive_energy_eV_per_atom": 6.6, "band_gap_eV": 0.0, "states_at_fermi_level_per_eV_per_atom": 0.41, "unenhanced_sommerfeld_coefficient_mJ_per_K2_per_mol_of_atoms": 0.97, "density_g_per_cm3": 13.03, "volume_Å3_per_atom": 13.18, "magnetic_order": "ferromagnetic", "kind_of_order_is_decided_in_this_method": true, "net_moment_μB_per_formula_unit": 7.0, "formation_energy_with_spin_orbit_eV_per_atom": -0.508, "band_gap_with_spin_orbit_eV": 0.0, "states_at_fermi_level_with_spin_orbit_per_eV_per_atom": 0.43, "dimensions_of_bonding": 3, "is_polar": false, "nearest_neighbours_Å": {"Ta–N": 2.15, "Fe–Fe": 2.45}, "neighbours": {"Ta": "2 N at 2.15 Å (139° apart), 6 Fe (2 at 2.74 and 4 at 2.91 Å) and 8 Ta (4 at 3.00 and 4 at 3.07 Å)", "Fe1": "6 Fe at 2.45 Å and 6 Ta at 2.91 Å [icosahedron]", "Fe2": "6 Fe (3 at 2.45 and 3 at 2.60 Å) and 6 Ta (3 at 2.74 and 3 at 2.91 Å) [icosahedron]", "N": "6 Ta at 2.15 Å [NTa₆ octahedron]"}, "lowest_mixture_of_other_formulas": [{"formula": "Ta4Fe2N", "space_group": "Fd-3m", "share_of_atoms": 0.5, "formation_energy_eV_per_atom": -0.526, "structure_is_from": "the Materials Project"}, {"formula": "Fe", "share_of_atoms": 0.286}, {"formula": "Ta2N", "space_group": "P-31m", "share_of_atoms": 0.214, "formation_energy_eV_per_atom": -1.035, "structure_is_from": "the Materials Project"}], "energy_above_that_mixture_meV_per_atom": -20}, "notes_on_the_results": {"notes": ["The relaxed crystal is itself among the listed phases, one built by analogy with a form of Nb₃Fe₃N."]}, "run_times": {"relaxation_and_ground_state": ["The learned potential PET-OMat, first guess at the structure, which DFT may not use (28 atoms): 8 s on 4 vCPUs (Intel Xeon).", "r²SCAN single point, 2 runs (28 atoms): 20 s (5×5×5 k-mesh, light settings) and 26 s (3×3×3 k-mesh, spin-polarised) on 4 vCPUs (Intel Xeon).", "r²SCAN single point, 13 runs (spin-polarised): from 10 s (28 atoms, 5×5×5 k-mesh, light settings) to 2.1 min (56 atoms, 64 k-points, light settings) on 16 vCPUs (Intel Xeon), summing to 8.2 min.", "r²SCAN relaxation, 4 runs (28 atoms, 5×5×5 k-mesh): from 24 s (6 steps) to 70 s (spin-polarised, 6 steps) on 16 vCPUs (Intel Xeon), summing to 3.0 min.", "r²SCAN single point with band energies (28 atoms, 6×6×6 k-mesh, bands at 29 k-points, spin-polarised): 38 s on 16 vCPUs (Intel Xeon).", "r²SCAN single point with density of states (28 atoms, 4×4×4 k-mesh, 8×8×8 k-mesh for the density of states, spin-polarised): 26 s on 16 vCPUs (Intel Xeon).", "r²SCAN+SOC single point with density of states (28 atoms, 4×4×4 k-mesh, 8×8×8 k-mesh for the density of states): 2.6 min on 16 vCPUs (Intel Xeon).", "Together these used 4.1 vCPU-hours."]}}